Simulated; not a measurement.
{"formula": "VRh2", "space_group": "Pnma", "property": "optical response and colour of a metal", "method": {"name": "r²SCAN", "program": "dft", "known_error": "In our tests on 21 metals, its reflectance near 633 nm missed the measured one by 4 percentage points in the median, but by 19 to 28 in copper, TiN and AuAl₂, and in an earlier test by 38 in VN."}, "notes": ["The spectrum is that of independent particles, without local fields or spin–orbit coupling. The free electrons' damping isn't calculated, but taken as 0.1 eV. The transitions between bands are smeared by 0.1 eV, and their lifetimes, which would smooth peaks and dips, are left out.", "A reflectance is a flat surface's at normal incidence, and the colour is that of its mirror reflection in daylight. They and ε are means over polarisations. The film is free-standing and has that mean ε, and the sunlight is AM1.5G. The sphere is far smaller than the wavelength, and a value for a range is a mean over photon energy.", "The lowest plasmon is taken as the first energy at which ε₁ rises through zero with an ε₂ under 2, or under 5 if that zero is sharp. The strongest peak of energy loss can lie far higher. Over 8 eV ε₁ often grazes zero, so the plasmon can be many eV wide, and another zero could have counted. Its energy hasn't been tested against measurement."], "values": {"unscreened_plasma_energy_of_free_electrons_eV": 3.04, "least_unscreened_plasma_energy_over_polarisations_eV": 2.76, "polarisation_of_plasmon_and_onset": "along c", "lowest_plasmon_eV": 10.43, "interband_onset_eV": null, "reflectance_percent": {"450 nm": 66, "550 nm": 64, "633 nm": 64, "650 nm": 64}, "permittivity_at_633_nm": {"ε1": 7.7, "ε2": 46}, "interband_ε2": {"0.5 eV": 85, "0.75 eV": 53, "1 eV": 44, "1.25 eV": 39, "1.5 eV": 42, "2 eV": 45, "3 eV": 33, "5 eV": 8.7}, "colour_CIELAB": {"L*": 84, "a*": 0, "b*": -2, "C*": 2}, "sunlight_absorbed_by_an_opaque_piece_percent": 36, "daylight_through_a_10_nm_film_percent": 8, "width_of_hyperbolic_range_eV": 0.0, "absorption_of_a_small_sphere_in_water_um2_per_um3": {"400 to 700 nm": 6.4, "700 to 1350 nm": 2.5}, "mean_interband_ε2_from_800_to_2500_nm": 49}, "structure": {"cell": {"a": 5.178, "b": 4.104, "c": 7.684}, "sites": [["V", "4c", 0.1856, 0.25, 0.1104], ["Rh", "4c", 0.0435, 0.25, 0.7945], ["Rh", "4c", 0.16, 0.25, 0.436]], "relaxed_in": "r²SCAN", "starting_structure": "a calculated one from the Alexandria database"}, "ground_state": {"method": "r²SCAN", "program": "dft", "energy_above_hull_meV_per_atom": 8, "magnetic_order": "none"}, "notes_on_the_results": {"notes": ["The free electrons' plasma energy is 3.04 eV (2.9 along a, 2.8 along b and 3.4 along c). The plasmon is given for light polarised along c, where the crystal conducts best. That polarisation's ε₁ first rises through zero at 0.92 eV, but with an ε₂ of 48 that is too damped to count as a plasmon. The lowest zero that is sharp, or has little loss, is the plasmon at 10.43 eV.", "Up to 8 eV, the mean ε₂ of the transitions between bands has a local peak of 51 at 1.8 eV. For light polarised along c, the ε₂ of the transitions between bands is already over 1 at 0.3 eV, the lowest energy that is looked at, so no onset is given. A clear window, in which it stays under 1 just above the plasmon, is looked for only where the plasmon lies under 5 eV.", "At 633 nm, depending on the polarisation, it reflects 64% along a, 65% along b and 63% along c, a contrast of 3 points by the unrounded values.", "The absorption of a small sphere of it in water has no strong, clear peak between 0.5 and 5 eV, but rises to 43 μm² per μm³ by 5 eV. The sphere's plasmon needs ε₁ near −3.5 and a small ε₂.", "From 0.41 eV to 0.91 eV, ε₁ is negative for one polarisation and positive for another, and that is the widest of several such stretches. But to count as hyperbolic it has to be larger in size than ε₂ in both, and no such range is 0.05 eV wide. Within that stretch it comes nearest at 0.68 eV, where ε is 22 + 49i along a, −2.6 + 67i along b and −18 + 74i along c."]}, "run_times": {"this_property": ["r²SCAN single point with independent-particle optics (12 atoms, 336 k-points, 168-point k-mesh for the optics, 208 bands, k·p interpolation between the k-points): 3.1 min on 4 vCPUs (AMD EPYC)."]}}